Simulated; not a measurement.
{"formula": "Ag2Zn2TeO6", "space_group": "C2/m", "property": "effective masses", "method": {"name": "r²SCAN without spin–orbit coupling or phonons, as the bare bands' conductivity masses, averaged over each edge's carriers at 300 K", "program": "The DFT code and BoltzTraP2 26.3.1"}, "notes": ["A carrier's mass is the harmonic mean over directions.", "The distance to the next band is the least at one k-point, among the states within 0.1 eV of the edge.", "Coordinates of k are in the reciprocal axes of the conventional cell.", "The remaining notes are on the crystal's structure and ground state.", "r²SCAN puts Cu's and Ag's filled d levels too high, so such a compound's gap is typically 0.8 to 1.5 eV too narrow, and can close."], "caution": "Some of these results are doubtful; see the notes after them.", "values": {"electron_mass_mₑ": 0.46, "electron_masses_by_direction_mₑ": {"at 16° from [101]": 0.4, "along b": 0.46, "at 21° from a": 0.54}, "electron_density_of_states_mass_mₑ": 0.46, "effective_density_of_conduction_states_at_300_K_per_cm3": 7.7e+18, "conduction_bottom_at": "Γ", "distance_to_the_next_conduction_band_eV": 3.41, "hole_mass_mₑ": 1.8, "hole_masses_by_direction_mₑ": {"at 3° from [10−1]": 1.3, "along b": 1.6, "at 7° from [101]": 4.0}, "hole_density_of_states_mass_mₑ": 3.1, "effective_density_of_valence_states_at_300_K_per_cm3": 1.3e+20, "valence_top_at": "near k = (0.14, 0, −0.36)", "distance_to_the_next_valence_band_eV": 0.78}, "structure": {"cell": {"a": 5.334, "b": 9.18, "c": 6.292, "beta": 96.48}, "sites": [["Ag", "4g", 0, 0.1637, 0], ["Zn", "4h", 0, 0.3376, 0.5], ["Te", "2c", 0, 0, 0.5], ["O", "4i", 0.3253, 0, 0.661], ["O", "8j", 0.1267, 0.1571, 0.3302]], "relaxed_in": "r²SCAN", "starting_structure": "a calculated one from the Alexandria database"}, "ground_state": {"method": "r²SCAN", "program": "dft", "energy_above_hull_meV_per_atom": 30, "magnetic_order": "none"}, "notes_on_the_results": {"notes": ["The gap of these bands, 1.11 eV, is well under HSE06's with spin–orbit coupling, 2.12, so their edges may be other states than the real ones, or have other shapes."], "on_the_method": {"known_error": "These bands' gap is far from HSE06's, which our tests don't cover, and a light band's mass can then be off by a factor of two or more."}}, "run_times": {"this_property": ["r²SCAN single point with band energies, 2 runs (11 atoms, 60 k-points): 7 s (bands at 1 k-point) and 17 s (bands at 107 k-points) on 4 vCPUs (AMD EPYC).", "r²SCAN single point with band energies, 4 runs (11 atoms, 60 k-points): from 9 s to 13 s (both of those: bands at 320 k-points) on 16 vCPUs (AMD EPYC), summing to 45 s.", "BoltzTraP2, band interpolation and Boltzmann transport (11 atoms, 2 bands, 615 irreducible k-points): 5 s on 4 vCPUs (AMD EPYC).", "Together these used 14 vCPU-minutes."]}}